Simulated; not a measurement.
{"formula": "MnRhAs", "space_group": "Pnma", "property": "magnetic ground state among collinear orders", "method": {"name": "r²SCAN", "program": "dft", "known_error": "On metals of V to Ni other than oxides and halides in our tests, it told rightly whether a magnet has a net moment or is an antiferromagnet in 82 of 96, made strong magnets' net moments 14% too large on average, and gave moments to 13 of 22 that have no magnetic order. Its competing phases and elements may have used any of our builds. Put on one zero, their energies agreed within 0.13 meV per atom in nine of ten, but about one magnetic run in fifty ended in another state."}, "notes": ["The moments are spins alone, and a site's is that within a sphere whose radius is about 0.4 of its atom's shortest bond.", "Moments that are too large can reverse the polarisation's sign, as they do in iron.", "In our tests r²SCAN made most magnetic metals' net moments too large, a few by over half. A weak moment can be several times too large, and even a large one may not be real.", "r²SCAN's large moments on Mn made several metals' volumes over 5% too large in our tests."], "caution": "Some of these results are doubtful; see the notes after them.", "values": {"magnetic_order": "ferromagnetic", "kind_of_order_is_decided_in_this_method": true, "net_moment_μB_per_formula_unit": 3.77, "magnetisation_T": 0.97, "site_moments_μB": {"Mn": 3.91, "Rh": -0.05, "As": -0.08}, "spin_polarisation_at_fermi_level_percent": -12, "list_of_orders": [{"order": "parallel spins", "energy_meV_per_magnetic_atom": 0}, {"order": "spins opposed in none of the Mn–Mn pairs at 3.23 Å, half at 3.36 Å and half at 6.97 Å", "energy_meV_per_magnetic_atom": 31}, {"order": "spins opposed in half of the Mn–Mn pairs at 3.23 Å, all at 3.36 Å and none at 6.97 Å", "energy_meV_per_magnetic_atom": 51}, {"order": "spins opposed in half of the Mn–Mn pairs at 3.23 Å, all at 3.36 Å and all at 6.97 Å", "energy_meV_per_magnetic_atom": 61}, {"order": "spins opposed in all of the Mn–Mn pairs at 3.23 Å, half at 3.36 Å and half at 6.97 Å", "energy_meV_per_magnetic_atom": 63}]}, "measured": ["Measured on MnRhAs (hexagonal Fe2P-type, P-62m): ordered moment 3.55 μB (for Mn, 6 K, neutron diffraction).", "Measured on MnAsRh (P-62m): ordered moment 3.55 μB (for Mn, roughly, at 6 K, by neutron diffraction)."], "structure": {"cell": {"a": 6.344, "b": 3.894, "c": 7.323}, "sites": [["Mn", "4c", 0.0327, 0.25, 0.1735], ["Rh", "4c", 0.1524, 0.25, 0.5588], ["As", "4c", 0.2603, 0.25, 0.875]], "relaxed_in": "r²SCAN", "starting_structure": "a calculated one from the Open Quantum Materials Database"}, "ground_state": {"method": "r²SCAN", "program": "dft", "energy_above_hull_meV_per_atom": 9}, "notes_on_the_results": {"notes": ["By their coarse meshes of k-points, the list's energies can be several meV off.", "The polarisation is averaged over about 0.1 eV, and is negative since it favours the minority spin.", "The crystal lies 9 meV per atom above another structure of this formula, a measured one (COD 1008986) in space group P-62m.", "This is the lowest state found from 13 collinear starts. The list's distances and energies, per Mn, are from rougher runs with fewer k-points, on the structure relaxed from parallel spins. With the two compared states relaxed and with the full k-points, the best other state lies 29 meV per Mn higher. The list leaves out further states, from +73 up."]}}